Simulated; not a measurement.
{"formula": "CeCrS3", "space_group": "Pnma", "property": "Bader charges", "method": {"name": "r²SCAN, with Bader's analysis of the density", "program": "our DFT code", "known_error": "In our tests on over 100 crystals, our DFT code's and VASP's mean charges of an element differed by 0.01 e in the median, and by about 0.3 e at most, in perchlorates, where our DFT code's match a calculation with all the electrons."}, "notes": ["Sites are numbered by element in the order of the structure's list, and are given only where an element's atoms differ by 0.05 e or more.", "A Bader charge is not an oxidation state: in a salt it's usually smaller, and in an alloy it also counts how the atoms share the space.", "Our own script averages the atoms' charges, and gives any maximum of the density on a bond between two like atoms of a non-metal or metalloid to those atoms.", "The remaining notes are on the crystal's structure and ground state.", "The measured crystal that matches it was made under high pressure, and may be only metastable at normal pressure.", "r²SCAN leaves the 4f electron of trivalent Ce at the Fermi level, which can make an insulator a metal. A partly filled 4f shell has several states in r²SCAN, and a calculation can end in one that is up to 0.1 eV per atom above the lowest.", "Beside the open 4f shell of trivalent Ce, Eu or Yb, the gap in r²SCAN usually opens at the 4f levels, and was 4 to 8 times too narrow in our tests on five oxides.", "r²SCAN can choose the wrong magnetic order, or give one to a crystal that really has none."], "structure": {"cell": {"a": 7.794, "b": 3.782, "c": 13.158}, "sites": [["Ce", "4c", 0.0878, 0.25, 0.1709], ["Cr", "4c", 0.3447, 0.25, 0.9478], ["S", "4c", 0.1966, 0.25, 0.789], ["S", "4c", 0.3355, 0.25, 0.505], ["S", "4c", 0.4834, 0.25, 0.1087]], "relaxed_in": "r²SCAN", "starting_structure": "a calculated one from the Materials Project"}, "values": {"mean_charges_e": {"Ce": 1.88, "Cr": 1.4, "S": -1.09}, "charges_of_unlike_sites_e": {"S1": -1.16, "S2": -1.09, "S3": -1.03}, "mean_basin_volumes_Å3": {"Ce": 19.0, "Cr": 9.8, "S": 22.7}}, "ground_state": {"method": "r²SCAN", "program": "our DFT code", "energy_above_hull_meV_per_atom": 0, "magnetic_order": "ferrimagnetic"}, "run_times": {"this_property": ["Our DFT code, r²SCAN single point with Bader charges, with its SCF unconverged (40 atoms, 60 k-points, spin-polarised): 25 min on 16 vCPUs (AMD EPYC).", "Our DFT code, r²SCAN single point with Bader charges (40 atoms, 60 k-points, spin-polarised): 53 min on 32 vCPUs (AMD EPYC).", "Together these used 35 vCPU-hours."]}}